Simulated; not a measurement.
{"material": "amorphous SiO₂/largely crystalline HfO₂ with an oxide layer of 50% Ca and 50% Ga", "family": "dipole layers between amorphous silica and largely crystalline hafnia", "design": {"dopant": "Ca", "codopant": "Ga", "share": 50}, "added_cations_1e14_per_cm2": {"Ca": 3.63, "Ga": 3.63}, "method": "Learned potentials made this structure. NEP89 quenched the two films, and PET-MAD relaxed them, and then, with every mass set to 25 u, melted the middle of the stack at 5000 K, held it at 3200 K for 4.5 ps, cooled it to 1400 K in 9 ps and then to 100 K, and relaxed it. r²SCAN at 500 eV (PAW, Γ point, dipole correction) then relaxed it for up to 12 steps, towards 0.12 eV/Å. Atoms tagged 0 stayed where the potentials put them, and those tagged 2 moved as one body. The undoped stacks' and crystalline oxides' values were calculated beforehand in the DFT code, with the same PAW files. A threshold shift is the vacuum step of a blank, which is the same stack with a layer of HfO₂, less this stack's.", "check_against_measurements": "This method missed its check: for six elements, differences between mean shifts were 0.32 V off, where 0.25 was allowed and predicting no change gives 0.44. That supports a large change's direction, and not its size. The other quantities are unchecked. No measured shift was compared for Ca. No measured shift was compared for Ga.", "limits": "There is no silicon channel, gate metal or fixed charge, and the layer was put at the interface by hand. The potentials have no explicit long-range electrostatics. PET-MAD's energies favour large dipoles more than r²SCAN's do, so it probably exaggerates differences between layers. The slab's free faces can set its gap. The melt's height is fixed by an assumed volume for each oxide, which the added thickness mostly repeats.", "note": "This is one small glass. Its step scatters from glass to glass by 0.6 to 1.2 V, depending on the layer, so only the mean of many is a prediction. A state's shares are as the DFT code divides it among the atoms, and another division would give other shares.", "zero_of_the_shifts": "The blank only adds HfO₂ to HfO₂, which should shift nothing, yet its vacuum step lies 0.26 ± 0.05 V from that of the stack with no layer, for an unknown cause. So the zero of these shifts is unsure by about that much, and those from the blank were mostly more negative than the measured ones.", "threshold_shift_of_all_cells_V": {"mean": -0.454, "standard_error": 0.081, "cells": 127, "mean_from_the_stack_with_no_layer": -0.193}, "r2SCAN": {"vacuum_step_hafnia_less_silica_eV": -0.429, "slab_gap_eV": 3.94, "highest_filled_state_shares": {"Si": 0.0, "O": 0.94, "Hf": 0.01, "Ga": 0.02, "Ca": 0.02}, "lowest_empty_state_shares": {"Si": 0.09, "O": 0.63, "Hf": 0.09, "Ga": 0.11, "Ca": 0.08}, "threshold_shift_V": -0.975, "largest_force_left_eV_per_angstrom": 0.096, "dopants": {"Ca": {"effective_coordination_number": 3.96, "oxygen_bond_angstrom": 2.307, "share_of_its_oxygens_on_Si": 0.29, "share_of_its_oxygens_on_Hf": 0.57}, "Ga": {"effective_coordination_number": 3.77, "oxygen_bond_angstrom": 1.851, "share_of_its_oxygens_on_Si": 0.27, "share_of_its_oxygens_on_Hf": 0.53}}, "Si_O_Si_bridges": 44, "oxygens_on_one_Si": 8, "O_O_bonds": 0}, "structure_from_the_learned_potentials": {"cell_angstrom": [10.5, 10.5, 29.0], "elements": "Si O Si O O Si Si O Si O O O O Si O Si O O O O Si O Si O O Si Si Si O O O O Si O O Si O O O Si O O O Si O Si O O O O O O O Si Si O O O O O O O Si Si Si O Si O O Si O O O Hf O O O Hf Hf O Hf O O O O O O O O O O Hf O O O Hf O O O Hf O O O O O Hf O O O Hf O Hf O Hf Hf O Hf O O O O O Hf Hf O Hf Hf O O O Hf O Hf Hf O O Hf O O O Hf O Hf Hf Ga O O Ga O Ga Ca O O Ca Ga O O O O Ca O Ca", "tags": "000011000110111111111010000111101010110101001101010011001110000000001100122111212212122122211111112122112221221221221211122211112212211221222111111111111111111111", "positions_angstrom": [[4.75, 7.036, 8.844], [2.42, 5.132, 6.098], [0.911, 1.338, 6.363], [9.968, 1.146, 5.594], [8.237, 0.481, 12.202], [7.305, 5.596, 9.528], [4.015, 5.354, 6.476], [6.361, 6.863, 9.054], [9.177, 10.267, 6.027], [10.289, 8.131, 10.12], [5.651, 0.577, 12.07], [8.077, 5.046, 8.196], [1.823, 3.753, 12.728], [4.256, 0.682, 11.244], [6.324, 4.594, 10.303], [0.147, 8.258, 11.696], [3.028, 4.428, 10.509], [0.812, 8.139, 15.37], [4.539, 0.772, 9.646], [2.139, 8.838, 9.484], [1.71, 4.664, 9.595], [4.184, 5.686, 8.084], [2.959, 8.475, 10.814], [8.884, 2.545, 8.308], [4.571, 6.675, 5.687], [6.017, 2.934, 6.45], [1.333, 4.062, 6.691], [6.99, 1.39, 11.609], [1.795, 7.836, 11.876], [7.369, 5.722, 12.86], [3.474, 9.798, 11.559], [9.097, 10.41, 7.667], [0.336, 3.595, 11.986], [2.568, 8.235, 5.707], [3.448, 2.011, 11.687], [8.727, 3.839, 7.335], [0.034, 9.799, 12.196], [7.026, 1.29, 9.979], [7.56, 3.459, 6.246], [8.788, 5.902, 12.135], [10.188, 4.301, 6.698], [7.068, 2.798, 12.316], [1.618, 2.688, 5.857], [0.97, 7.788, 9.059], [1.408, 6.241, 9.313], [9.788, 0.66, 11.698], [4.386, 8.223, 7.783], [10.422, 2.045, 12.253], [6.209, 0.022, 7.702], [9.819, 0.728, 10.093], [0.701, 8.116, 7.525], [10.209, 9.089, 5.506], [0.507, 3.933, 10.414], [3.279, 3.621, 11.904], [6.171, 10.5, 6.072], [0.667, 1.459, 7.962], [8.529, 6.028, 10.533], [4.484, 4.313, 12.703], [4.093, 7.414, 10.326], [5.818, 1.536, 5.611], [7.659, 10.104, 5.497], [1.819, 3.884, 8.213], [4.148, 8.184, 6.161], [5.887, 1.155, 8.812], [1.2, 8.951, 6.221], [4.926, 4.071, 6.058], [9.696, 1.158, 8.553], [5.078, 9.391, 5.571], [9.777, 4.655, 12.548], [9.038, 1.793, 15.863], [1.77, 10.483, 6.232], [5.759, 2.565, 8.021], [6.672, 7.801, 19.767], [4.277, 2.544, 23.079], [0.277, 9.548, 21.491], [1.508, 2.866, 17.701], [3.434, 3.98, 16.226], [5.306, 9.598, 19.335], [6.943, 7.794, 21.976], [4.285, 8.932, 17.434], [4.28, 6.043, 23.078], [3.134, 0.795, 23.501], [9.414, 0.742, 19.624], [5.576, 7.792, 23.448], [9.25, 6.253, 17.052], [0.279, 6.046, 21.49], [5.528, 9.547, 21.492], [6.918, 6.056, 17.999], [0.324, 4.294, 23.445], [8.053, 2.544, 21.687], [8.056, 6.044, 21.685], [2.673, 4.406, 18.087], [7.178, 2.656, 18.091], [6.368, 4.516, 16.001], [6.609, 4.376, 19.95], [5.486, 6.042, 19.412], [6.81, 9.608, 18.018], [1.397, 0.782, 19.836], [8.384, 4.294, 23.498], [10.443, 5.927, 19.362], [5.525, 2.545, 21.492], [3.136, 7.795, 23.5], [4.533, 0.938, 18.707], [1.448, 7.814, 19.874], [0.274, 2.543, 21.488], [9.529, 2.543, 23.075], [3.133, 4.295, 23.503], [9.805, 0.744, 14.885], [5.575, 4.293, 23.448], [9.532, 9.543, 23.079], [6.721, 0.771, 19.912], [9.528, 6.043, 23.076], [0.327, 0.795, 23.448], [7.929, 4.411, 17.178], [1.692, 4.294, 21.975], [2.806, 9.545, 21.688], [0.536, 10.008, 16.092], [5.528, 6.044, 21.491], [4.137, 7.867, 19.756], [9.435, 7.695, 19.358], [1.406, 4.341, 19.839], [8.386, 0.796, 23.503], [4.279, 9.544, 23.077], [6.942, 0.794, 21.977], [9.473, 4.23, 18.866], [0.149, 9.539, 19.371], [7.916, 7.846, 17.863], [9.048, 3.396, 15.706], [2.803, 2.545, 21.69], [2.806, 6.043, 21.688], [5.622, 2.558, 19.42], [5.576, 0.796, 23.45], [1.692, 0.794, 21.973], [2.803, 7.782, 18.305], [1.389, 6.165, 17.828], [8.054, 9.545, 21.695], [1.694, 7.794, 21.974], [1.514, 9.361, 17.822], [8.385, 7.792, 23.502], [0.326, 7.796, 23.447], [6.942, 4.294, 21.974], [7.11, 8.07, 15.967], [8.005, 0.716, 18.195], [0.258, 2.4, 19.226], [4.749, 5.26, 16.021], [9.384, 9.517, 17.533], [4.313, 6.842, 15.187], [0.292, 6.477, 16.119], [9.808, 1.591, 17.334], [6.261, 4.431, 12.132], [3.983, 0.564, 16.465], [7.606, 1.061, 16.098], [4.219, 4.008, 19.236], [1.446, 3.066, 15.349], [5.268, 8.316, 15.844], [1.954, 0.725, 15.634], [9.695, 7.256, 12.541], [5.14, 9.878, 14.944], [4.063, 6.115, 17.817], [2.36, 6.813, 14.046], [1.129, 5.328, 15.062], [7.284, 9.98, 14.529]]}, "structure_after_r2SCAN": {"cell_angstrom": [10.5, 10.5, 29.0], "elements": "Si O Si O O Si Si O Si O O O O Si O Si O O O O Si O Si O O Si Si Si O O O O Si O O Si O O O Si O O O Si O Si O O O O O O O Si Si O O O O O O O Si Si Si O Si O O Si O O O Hf O O O Hf Hf O Hf O O O O O O O O O O Hf O O O Hf O O O Hf O O O O O Hf O O O Hf O Hf O Hf Hf O Hf O O O O O Hf Hf O Hf Hf O O O Hf O Hf Hf O O Hf O O O Hf O Hf Hf Ga O O Ga O Ga Ca O O Ca Ga O O O O Ca O Ca", "tags": "000011000110111111111010000111101010110101001101010011001110000000001100122111212212122122211111112122112221221221221211122211112212211221222111111111111111111111", "positions_angstrom": [[4.75, 7.036, 8.844], [2.42, 5.132, 6.098], [0.911, 1.338, 6.363], [9.968, 1.146, 5.594], [8.235, 0.475, 12.179], [7.305, 5.595, 9.527], [4.015, 5.354, 6.476], [6.361, 6.863, 9.054], [9.177, 10.267, 6.027], [10.29, 8.133, 10.114], [5.639, 0.612, 12.038], [8.077, 5.046, 8.196], [1.822, 3.751, 12.693], [4.246, 0.69, 11.22], [6.323, 4.599, 10.303], [0.149, 8.262, 11.691], [3.028, 4.444, 10.498], [0.93, 8.105, 15.262], [4.531, 0.768, 9.622], [2.139, 8.841, 9.474], [1.708, 4.669, 9.591], [4.184, 5.686, 8.084], [2.958, 8.48, 10.805], [8.884, 2.545, 8.308], [4.571, 6.675, 5.687], [6.017, 2.934, 6.45], [1.333, 4.062, 6.691], [6.994, 1.397, 11.592], [1.791, 7.832, 11.855], [7.366, 5.736, 12.848], [3.472, 9.804, 11.542], [9.097, 10.41, 7.667], [0.328, 3.607, 11.973], [2.568, 8.235, 5.707], [3.421, 2.01, 11.647], [8.727, 3.839, 7.335], [0.049, 9.807, 12.177], [7.033, 1.286, 9.961], [7.56, 3.459, 6.246], [8.785, 5.914, 12.128], [10.188, 4.301, 6.698], [7.103, 2.808, 12.282], [1.618, 2.688, 5.857], [0.97, 7.788, 9.059], [1.411, 6.243, 9.298], [9.789, 0.666, 11.695], [4.386, 8.223, 7.783], [10.408, 2.061, 12.234], [6.209, 0.022, 7.702], [9.822, 0.73, 10.088], [0.701, 8.116, 7.525], [10.209, 9.089, 5.506], [0.498, 3.95, 10.402], [3.276, 3.618, 11.88], [6.171, 10.5, 6.072], [0.667, 1.459, 7.962], [8.53, 6.033, 10.525], [4.486, 4.292, 12.682], [4.091, 7.416, 10.32], [5.818, 1.536, 5.611], [7.659, 10.104, 5.497], [1.819, 3.884, 8.213], [4.148, 8.184, 6.161], [5.887, 1.155, 8.812], [1.2, 8.951, 6.221], [4.926, 4.071, 6.058], [9.696, 1.158, 8.553], [5.078, 9.391, 5.571], [9.777, 4.672, 12.534], [9.122, 1.772, 15.744], [1.77, 10.483, 6.232], [5.759, 2.565, 8.021], [6.721, 7.8, 19.634], [4.312, 2.549, 22.958], [0.312, 9.552, 21.37], [1.566, 2.865, 17.588], [3.507, 3.949, 16.123], [5.371, 9.598, 19.208], [6.978, 7.799, 21.855], [4.355, 8.917, 17.282], [4.315, 6.047, 22.957], [3.169, 0.799, 23.38], [9.464, 0.735, 19.502], [5.611, 7.797, 23.327], [9.309, 6.24, 16.911], [0.314, 6.051, 21.369], [5.563, 9.551, 21.371], [6.988, 6.04, 17.882], [0.36, 4.298, 23.324], [8.088, 2.549, 21.566], [8.091, 6.049, 21.564], [2.73, 4.398, 17.98], [7.263, 2.653, 17.986], [6.432, 4.461, 15.894], [6.663, 4.374, 19.822], [5.553, 6.035, 19.292], [6.881, 9.594, 17.893], [1.449, 0.785, 19.705], [8.419, 4.299, 23.377], [10.517, 5.936, 19.255], [5.56, 2.55, 21.371], [3.171, 7.8, 23.379], [4.626, 0.936, 18.534], [1.497, 7.801, 19.746], [0.309, 2.548, 21.367], [9.564, 2.548, 22.954], [3.168, 4.3, 23.382], [9.88, 0.704, 14.775], [5.61, 4.298, 23.327], [9.567, 9.548, 22.958], [6.77, 0.764, 19.787], [9.564, 6.048, 22.955], [0.362, 0.8, 23.326], [8.01, 4.399, 17.059], [1.727, 4.299, 21.854], [2.841, 9.55, 21.567], [0.639, 9.977, 15.975], [5.563, 6.048, 21.37], [4.184, 7.889, 19.631], [9.493, 7.687, 19.23], [1.472, 4.357, 19.716], [8.421, 0.801, 23.382], [4.314, 9.549, 22.956], [6.977, 0.799, 21.856], [9.545, 4.237, 18.742], [0.208, 9.539, 19.25], [7.982, 7.831, 17.748], [9.135, 3.374, 15.583], [2.838, 2.55, 21.569], [2.842, 6.048, 21.567], [5.689, 2.553, 19.298], [5.611, 0.801, 23.329], [1.727, 0.798, 21.852], [2.869, 7.786, 18.182], [1.455, 6.165, 17.694], [8.089, 9.549, 21.574], [1.729, 7.799, 21.853], [1.584, 9.368, 17.712], [8.42, 7.796, 23.381], [0.362, 7.8, 23.326], [6.977, 4.299, 21.853], [7.188, 8.034, 15.846], [8.061, 0.707, 18.075], [0.312, 2.393, 19.109], [4.825, 5.228, 15.938], [9.459, 9.511, 17.404], [4.409, 6.8, 15.069], [0.371, 6.45, 16.014], [9.888, 1.578, 17.216], [6.27, 4.43, 12.135], [4.117, 0.575, 16.298], [7.684, 1.055, 15.986], [4.277, 3.987, 19.111], [1.521, 3.031, 15.274], [5.346, 8.288, 15.718], [2.052, 0.69, 15.512], [9.678, 7.275, 12.527], [5.257, 9.838, 14.798], [4.127, 6.106, 17.705], [2.457, 6.742, 13.969], [1.192, 5.291, 14.958], [7.413, 9.924, 14.472]]}, "run_times": ["melt and quench of 2 cells with the learned potential PET-MAD, 64 runs (162 atoms): 1,924 to 5,153 s each on 4 vCPUs (AMD EPYC, Intel Xeon).", "r²SCAN relaxation, 127 runs (162 atoms): 104 to 951 s each on 16 vCPUs (AMD EPYC, Intel Xeon).", "HSE06 single point, 4 runs (162 atoms): 453 to 1,264 s each on 16 vCPUs (AMD EPYC, Intel Xeon)."]}